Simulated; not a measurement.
{"formula": "Ca4CuAl3", "space_group": "Pmm2", "property": "optical response and colour of a metal", "method": {"name": "r²SCAN", "program": "dft", "known_error": "In our tests on 21 metals, its reflectance near 633 nm missed the measured one by 4 percentage points in the median, but by 19 to 28 in copper, TiN and AuAl₂, and in an earlier test by 38 in VN."}, "notes": ["The spectrum is that of independent particles, without local fields or spin–orbit coupling. The free electrons' damping isn't calculated, but taken as 0.1 eV. The transitions between bands are smeared by 0.1 eV, and their lifetimes, which would smooth peaks and dips, are left out.", "A reflectance is a flat surface's at normal incidence, and the colour is that of its mirror reflection in daylight. They and ε are means over polarisations. The film is free-standing and has that mean ε, and the sunlight is AM1.5G. The sphere is far smaller than the wavelength, and a value for a range is a mean over photon energy. The dip is the lowest clear local minimum from 390 to 750 nm, and its place is only rough.", "The lowest plasmon is taken as the first energy at which ε₁ rises through zero with an ε₂ under 2, or under 5 if that zero is sharp. The strongest peak of energy loss can lie far higher. Over 8 eV ε₁ often grazes zero, so the plasmon can be many eV wide, and another zero could have counted. Its energy hasn't been tested against measurement."], "values": {"unscreened_plasma_energy_of_free_electrons_eV": 3.72, "least_unscreened_plasma_energy_over_polarisations_eV": 1.33, "polarisation_of_plasmon_and_onset": "along a", "lowest_plasmon_eV": 11.41, "interband_onset_eV": null, "reflectance_percent": {"450 nm": 59, "550 nm": 57, "633 nm": 60, "650 nm": 62}, "permittivity_at_633_nm": {"ε1": -6.9, "ε2": 11}, "dip_in_reflectance": {"wavelength_nm": 530, "reflectance_percent": 55}, "interband_ε2": {"0.5 eV": 47, "0.75 eV": 47, "1 eV": 30, "1.25 eV": 19, "1.5 eV": 17, "2 eV": 10, "3 eV": 4.3, "5 eV": 4.8}, "plasmonic_quality_−ε1/ε2_at_633_nm": 0.66, "colour_CIELAB": {"L*": 81, "a*": 3, "b*": 0, "C*": 3}, "sunlight_absorbed_by_an_opaque_piece_percent": 35, "daylight_through_a_10_nm_film_percent": 40, "width_of_hyperbolic_range_eV": 0.0, "absorption_of_a_small_sphere_in_water_um2_per_um3": {"400 to 700 nm": 37, "700 to 1350 nm": 5.9}, "mean_interband_ε2_from_800_to_2500_nm": 32}, "structure": {"cell": {"a": 4.216, "b": 4.448, "c": 11.553}, "sites": [["Ca", "1a", 0, 0, 0], ["Ca", "1b", 0, 0.5, 0.3012], ["Ca", "1c", 0.5, 0, 0.5117], ["Ca", "1d", 0.5, 0.5, 0.7961], ["Cu", "1a", 0, 0, 0.6976], ["Al", "1b", 0, 0.5, 0.5994], ["Al", "1c", 0.5, 0, 0.2169], ["Al", "1d", 0.5, 0.5, 0.0847]], "relaxed_in": "r²SCAN", "starting_structure": "a calculated one from the Alexandria database"}, "ground_state": {"method": "r²SCAN", "program": "dft", "energy_above_hull_meV_per_atom": 65, "magnetic_order": "none"}, "notes_on_the_results": {"notes": ["The free electrons' plasma energy is 3.72 eV (5.0 along a, 3.8 along b and 1.3 along c). The plasmon is given for light polarised along a, where the crystal conducts best. That polarisation's ε₁ first rises through zero at 4.26 eV, but with an ε₂ of 3.6 that is too damped to count as a plasmon. With such a loss a zero counts only if its width is under a fifth of its energy, and this one's width is 2.95 eV. The lowest zero that is sharp, or has little loss, is the plasmon at 11.41 eV.", "Up to 8 eV, the mean ε₂ of the transitions between bands has a local peak of 4.8 at 5.0 eV. For light polarised along a, the ε₂ of the transitions between bands is already over 1 at 0.3 eV, the lowest energy that is looked at, so no onset is given. A clear window, in which it stays under 1 just above the plasmon, is looked for only where the plasmon lies under 5 eV.", "At 633 nm, by axis, ε is −3.8 + 8.0i along a, −10 + 8.6i along b and −6.9 + 15i along c. Depending on the polarisation, it reflects 51% along a, 70% along b and 60% along c, a contrast of 19 points.", "Between 0.5 and 5 eV, a small sphere of it in water absorbs with its most prominent peak at 3.32 eV, where its cross-section for each volume is 76 μm² per μm³ and ε is −2.1 + 3.9i for the polarisation that absorbs most. The sphere's plasmon needs ε₁ near −3.5 and a small ε₂.", "From 3.86 eV to 4.93 eV, ε₁ is negative for one polarisation and positive for another, and that is the widest of several such stretches. But to count as hyperbolic it has to be larger in size than ε₂ in both, and no such range is 0.05 eV wide. Within that stretch it comes nearest at 4.04 eV, where ε is −0.43 + 3.7i along a, −1.1 + 4.8i along b and 0.69 + 4.9i along c."]}, "run_times": {"this_property": ["r²SCAN single point with independent-particle optics (8 atoms, 288 k-points, 144-point k-mesh for the optics, 117 bands, k·p interpolation between the k-points): 1.7 min on 4 vCPUs (AMD EPYC)."]}}